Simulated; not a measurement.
{"film": "amorphous In–Ga oxide (In:Ga = 1:5)", "defect": "an oxygen vacancy", "method": "Plane-wave PAW DFT in VASP 6.6.1, with the potentials In_d, Ga_d_GW, Zn, O and H, at 450 eV, in a periodic amorphous cell of about 72 metal atoms, made self-consistent at the one k-point (¼, ¼, ¼). Each run begins with a rough one in PBEsol, which in a charged cell gives a BRMIX warning, as it starts from neutral atoms. Every run is a single point at a structure that r²SCAN relaxed in our DFT code, in a cell that a learned potential had quenched. A defect's structure is a minimum from a search about one site. It needn't be the lowest there, nor its charge the stable one. The cell has one defect for about 100 O, and a uniform background cancels any charge. Its O are matched to the perfect film's by the least movement, which also names any vacant site, and a distance from the defect is from the nearest of that site and its H. r²SCAN and LAK are meta-GGAs, and HSE06 is a screened hybrid. A shift is a core electron's binding energy, as XPS sees it, less its element's mean in the perfect cell. An initial-state shift has no hole, and is that of the depth of r²SCAN's 1s level, for the metals too. A shift with the hole comes from the cost in total energy of taking an electron from one atom's O 1s, In 3d, Ga 2p or Zn 2p shell and out of the cell, while the valence electrons relax, without spin, and the atoms and the other core electrons are held. That cost less the 1s level's depth is set against its mean over eight O, or two atoms of that metal, drawn at random from the perfect cell, and the difference is added to the initial-state shift. A defect's cell is aligned with the perfect one on the levels of the half of the atoms that lie furthest from the defect. The atoms described are any hydroxyl's O, the nearest metal to any H on metal and, where electrons are trapped, the nearby metal or pair of metals whose spheres gain most s electrons in r²SCAN. Beside an H, those must also match the metals that hold the electrons in our DFT code. If that leaves no O or no metal, the most changed one is added, which is that within 4 Å whose 1s level the defect moves most, up or down. In, Ga and Zn count as bonded to O within 2.65, 2.35 and 2.5 Å, and to H within 2.45, 2.2 and 2.25, and H to O within 1.3.", "film's_making": "The film is modelled by 8 cubic, periodic and stoichiometric cells of 180 atoms, with no surface and no hydrogen of their own. A learned potential cooled each from a melt, at 10 K/ps from 1,900 to 700 K, at no pressure. r²SCAN relaxed the cells to zero pressure, though a cube keeps a shear stress of about 1 GPa, and aged them: it put a vacancy (neutral, and +2) or a proton at each O, or a hydride beside each metal atom, relaxed, undid that and relaxed again, and kept any form that was over 0.04 eV lower with no O–O or metal–metal bond. A wider search can still find lower ones. A sputtered or ALD film isn't made so, and its structure may differ.", "known_errors": "An initial-state shift can have the wrong sign beside a defect: in our first 450 or so defects, r²SCAN's hole added 0.4 to 1.0 eV at a hydroxyl, and took 0.3 to 1.0 eV from a metal with trapped electrons, 0.2 ± 0.1 from a hydride's metal and 0.1 ± 0.2 from an O beside a vacancy. Beside a charged defect that was alone, with no free carriers, the shifts would be roughly 0.2 eV higher for each positive charge and lower for each negative one, which can be 100% of them, and that isn't added. The few drawn atoms leave the zero of the shifts with a hole unsure by about 0.04 eV, or 8% of a shift of 0.5 eV. In five defects' cells, a cutoff of 600 eV or four k-points moved r²SCAN's shifts by at most 0.01 eV, or 2% of their mean size. Between gases, such shifts were within about 5% of those of PySCF with all electrons, though each metal had only two or three gases. No larger cell was tried, and no second code has repeated a film.", "lab_check": "Against hydroxyls' measured O 1s shifts in eight crystalline hydroxides and oxyhydroxides, r²SCAN's were 14% (0.16 eV) off on average, mostly too small, which passes our bar of 25%. LAK's and HSE06's were 12% off. In amorphous InGaZnO₄, ZnGa₂O₄ and ZnAl₂O₄, seven separations of O 1s from a metal's line, less the same in that metal's own oxide, were 92% (0.23 eV) off in r²SCAN, which misses that bar, though the sources themselves scatter by 0.1 to 0.3 eV. The shifts of metal–metal bonds in GaSe and InSe had the right sign and were 33% too small, but are too few for a test. No shift at a vacancy or a hydride was checked.", "series": "XPS shifts: oxygen vacancies in amorphous In–Ga oxide (In:Ga = 1:5)", "cell": {"name": "cell 3, site 95, from a later search", "atoms_with_no_defect": "In12 Ga60 O108", "side_Å": 13.06, "film's_density_g/cm³": 5.5}, "charge": "+2", "metals_about_the_vacant_site_in_the_perfect_film": "Ga3", "atoms_within_4_Å_of_the_defect_or_described_below,_by_their_numbers_in_this_cell,_xyz_in_Å": "the vacant site: 0.00 0.00 0.00; O 146: -1.50 -0.77 -0.94; Ga 31: -1.37 1.06 -1.39; O 127: -1.35 2.00 0.24; O 86: 2.45 0.57 -0.39; Ga 22: 2.04 -1.18 -1.00; O 128: 0.24 1.68 -2.15; O 99: 1.69 -2.17 0.47; O 124: 0.89 -1.31 -2.40; Ga 39: 1.71 2.15 -1.03; Ga 49: -0.79 -1.94 -2.25; Ga 55: -2.10 1.42 1.81; O 126: 0.48 -1.58 2.70; Ga 61: -2.85 -1.47 0.22; O 143: -2.91 -0.24 1.56; O 79: 1.29 3.20 0.46; O 115: -0.90 1.13 3.17; In 5: -0.13 -3.26 1.22; Ga 68: 2.24 -1.67 2.18; Ga 12: -0.47 3.70 0.11; O 92: -2.11 -3.07 0.72; O 111: -2.99 1.24 -2.22; Ga 29: -0.33 -0.53 3.93", "atoms": [{"line": "O 1s of atom 127", "is": "the most changed O within 4 Å", "neighbours_(and_how_many_O_each_metal_has)": "Ga at 1.83 Å (4 O), Ga at 1.88 Å (4 O), Ga at 1.92 Å (4 O)", "from_the_defect_Å": 2.42, "in_the_perfect_film": "Ga at 1.86 Å (4 O), Ga at 1.87 Å (4 O), Ga at 1.94 Å (5 O)", "moved_from_there_Å": 0.17, "initial-state_shift_in_r²SCAN_eV": 1.21, "of_which_the_change_from_the_perfect_film_eV": 0.89, "shift_with_the_hole_eV": {"r²SCAN": 1.31, "LAK": 1.35, "HSE06": 1.36}}, {"line": "Ga 2p of atom 55", "is": "the most changed metal within 4 Å", "neighbours": "O at 1.83, 1.83, 1.86 and 1.95 Å; nearest metal Ga at 2.75 Å", "from_the_defect_Å": 3.12, "in_the_perfect_film": "O at 1.81, 1.85, 1.87 and 1.93 Å; nearest metal Ga at 2.73 Å", "moved_from_there_Å": 1.37, "initial-state_shift_in_r²SCAN_eV": 1.03, "of_which_the_change_from_the_perfect_film_eV": 0.48, "shift_with_the_hole_eV": {"r²SCAN": 1.09, "LAK": 1.08, "HSE06": 1.15}}], "other_atoms_within_4_Å": {"columns": "the atom (and its neighbours), its distance from the defect in Å, its initial-state shift in r²SCAN, and the change in that from the perfect film, in eV", "rows": ["O 146 (Ga3) 1.93 1.05 0.69", "Ga 31 (4 O, was 5 O) 2.22 0.84 0.42", "O 86 (Ga3) 2.55 1.23 0.52", "Ga 22 (4 O, was 5 O) 2.56 0.55 0.45", "O 128 (Ga3) 2.74 0.98 0.39", "O 99 (InGa2) 2.79 0.52 0.34", "O 124 (Ga3) 2.87 0.39 0.28", "Ga 39 (4 O) 2.93 0.62 0.24", "Ga 49 (4 O) 3.07 0.29 0.26", "O 126 (InGa2) 3.17 0.29 0.04", "Ga 61 (4 O) 3.22 0.26 0.02", "O 143 (Ga3) 3.31 0.96 0.03", "O 79 (Ga3) 3.48 0.45 0.13", "O 115 (Ga3) 3.48 0.64 0.01", "In 5 (5 O) 3.48 0.46 -0.05", "Ga 68 (4 O) 3.55 0.01 0.04", "Ga 12 (4 O) 3.73 0.11 0.23", "O 92 (In2Ga) 3.79 -0.04 -0.03", "O 111 (InGa2) 3.92 0.41 0.49", "Ga 29 (4 O) 3.98 0.25 0.10"]}, "initial-state_shifts_in_r²SCAN_of_the_cell's_107_O": {"mean_change_from_the_perfect_film_of_the_12_within_4_Å_eV": 0.32, "greatest_eV": {"here": 1.23, "at_the_same_sites_in_the_perfect_film": 0.94}, "number_over_+0.8_eV": {"here": 7, "at_the_same_sites_in_the_perfect_film": 2}}, "rough_addition_to_the_shifts_beside_the_defect_if_it_were_alone,_with_no_background_or_free_carriers,_as_a_point_charge_in_the_film's_calculated_static_permittivity_eV": 0.43, "mean_seconds_for_one_hole_on_16_vCPUs,_with_the_last_two_starting_from_r²SCAN's_orbitals": {"the start in PBEsol": 294, "r²SCAN": 352, "LAK": 502, "HSE06": 2803}, "run_times": ["r²SCAN ground state, with core levels and field gradients, in VASP, 2 runs (179 to 180 atoms): 464 to 642 s each on 16 vCPUs (AMD EPYC, Intel Xeon).", "single points with a core hole in r²SCAN, then LAK, then HSE06, in VASP, 2 runs (179 atoms): 3,712 to 4,193 s each on 16 vCPUs (AMD EPYC, Intel Xeon).", "LAK ground state, with core levels and field gradients, in VASP (179 atoms): 816 s on 16 vCPUs (Intel Xeon).", "HSE06 ground state, with core levels and field gradients, in VASP (179 atoms): 4,255 s on 16 vCPUs (AMD EPYC)."]}